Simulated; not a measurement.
{"formula": "Ti6AlSn", "space_group": "P-6m2", "property": "Bader charges", "method": {"name": "r²SCAN, with Bader's analysis of the density", "program": "our DFT code", "known_error": "In our tests on over 100 crystals, our DFT code's and VASP's mean charges of an element differed by 0.01 e in the median, and by about 0.3 e at most, in perchlorates, where our DFT code's match a calculation with all the electrons."}, "notes": ["Sites are numbered by element in the order of the structure's list, and are given only where an element's atoms differ by 0.05 e or more.", "A Bader charge is not an oxidation state: in a salt it's usually smaller, and in an alloy it also counts how the atoms share the space.", "Our own script averages the atoms' charges, and gives any maximum of the density on a bond between two like atoms of a non-metal or metalloid to those atoms.", "Electrons between the atoms, as in an electride, count as an atom's unless the density has a maximum there.", "The values leave out spin–orbit coupling."], "structure": {"cell": {"a": 5.824, "c": 4.697}, "sites": [["Ti", "3j", 0.5003, 0.4997, 0], ["Ti", "3k", 0.8358, 0.1642, 0.5], ["Al", "1a", 0, 0, 0], ["Sn", "1d", "1/3", "2/3", 0.5]], "relaxed_in": "r²SCAN", "starting_structure": "a calculated one from the Open Quantum Materials Database"}, "values": {"mean_charges_e": {"Ti": 0.51, "Al": -1.19, "Sn": -1.87}, "charges_of_unlike_sites_e": {"Ti1": 0.48, "Ti2": 0.54}, "mean_basin_volumes_Å3": {"Ti": 14.7, "Al": 22.1, "Sn": 27.8}}, "ground_state": {"method": "r²SCAN", "program": "our DFT code", "energy_above_hull_meV_per_atom": 21, "magnetic_order": "none"}, "run_times": {"this_property": ["Our DFT code, r²SCAN single point with Bader charges (8 atoms, 1,100 k-points): 33 s on 4 vCPUs (AMD EPYC)."]}}